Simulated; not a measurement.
{"formula": "LiTiF5", "space_group": "C2/c", "property": "point defect", "of": {"defect": "Al on Ti's site"}, "method": {"name": "DD-RSH-CAM supercell at one k-point, with the atoms held where r²SCAN left them after a search in PBEsol, and corrected for its size", "program": "VASP 6.6.1, with our DFT code for the band gap and the permittivities, and pydefect 0.10.1 for the correction", "known_error": "Four deep acceptors' levels were 0.4 to 1.2 eV deeper than measured."}, "notes": ["Charges from +1 to −1 were calculated, in a supercell of 70 atoms whose images lie 10.1 Å apart. There, at one mean-value k-point, away from Γ, VASP relaxed ten defect structures with PBEsol, and then, with r²SCAN, the best at each charge that the defect held. A relaxation stops, often at its first step in the second functional, once it is predicted to gain under 4 meV more in the first or 8 meV in the second, and that gain is counted. One that runs out of steps may have up to 50 meV left. The size correction (after Kumagai and Oba) uses a static permittivity of 5 to 26 by axis.", "VASP then ran DD-RSH-CAM on four of the defect's structures and on the perfect cell, with the atoms held. Those are the states that were stable in r²SCAN or might become so, and the hybrid hasn't tested any other charge. The valence-band top is the perfect cell's highest level, moved by r²SCAN's step from its k-point to the true top, and the gap of 10.8 eV is DD-RSH-CAM's by our DFT code. DD-RSH-CAM's share of exact exchange falls from 100% at short range to 44% at long range, which is the inverse of the crystal's electronic permittivity, and is half way between at 0.4 Å. Where a band edge is made of d levels whose shell isn't full, DD-RSH-CAM's gap can be far too wide: by 1 to 3 eV in the monoxides from MnO to NiO (Liu et al., 2020, J. Phys.: Condens. Matter 32, 015502). In our tests it is 0.7 eV too wide in TiO₂, whose shell is empty, and in LiCoO₂, whose cobalt has no moment, it is 6.5 eV where HSE06 gives 4.2.", "This Al has no valence electron left to give once the defect's charge is −1, so at +1 the further holes are on the host's atoms. Only the nearest neighbours are listed, so longer bonds may be left out.", "The remaining notes are on the crystal's structure and ground state.", "The gap of a halide in r²SCAN is typically 25 to 35% too narrow, by our tests."], "caution": "Some of these results are doubtful; see the notes after them.", "structure": {"cell": {"a": 8.129, "b": 6.733, "c": 7.559, "beta": 118.66}, "sites": [["Li", "4e", 0, 0.4414, 0.25], ["Ti", "4a", 0, 0, 0], ["F", "4e", 0, 0.9296, 0.25], ["F", "8f", 0.0299, 0.2632, 0.4564], ["F", "8f", 0.2445, 0.4653, 0.861]], "relaxed_in": "r²SCAN", "starting_structure": "a calculated one from the Alexandria database"}, "values": {"host_band_gap_eV": 10.8, "stable_charges": [1, 0, -1], "further_charges_may_be_stable": true, "transition_levels": [{"charges": "+1/0", "above_valence_band_eV": 3.84, "below_conduction_band_eV": 6.97}, {"charges": "0/-1", "above_valence_band_eV": 4.63, "below_conduction_band_eV": 6.17}]}, "ground_state": {"method": "r²SCAN", "program": "our DFT code", "energy_above_hull_meV_per_atom": 12, "magnetic_order": "none"}, "notes_on_the_results": {"notes": ["As the Fermi level rises through the gap, the defect's charge goes from +1 to 0, then −1. (+1/0) lies 3.84 eV above the valence-band top and 6.97 eV below the conduction-band bottom. (0/−1) lies 4.63 eV above the valence-band top and 6.17 eV below the conduction-band bottom.", "Counting from the valence-band top, the study from r²SCAN's energies, in HSE06's gap of 6.4 eV, has (0/−1) at 3.44 eV. That puts (0/−1) 2.93 eV below HSE06's conduction-band bottom. That study's energy at a charge of 0 isn't plain r²SCAN's, whose self-interaction tends to spread a carrier. The trapped hole's energy is taken from its orbital, as calculated in the same structure without that carrier.", "At a charge of −1, it has 6 F at 1.77 to 1.94 Å, where Ti had 6 F at 1.84 to 1.95 Å. At a charge of 0, with one unpaired electron and 98% of the atoms' spin on two F, it has 6 F at 1.70 to 1.87 Å, where Ti had 6 F at 1.84 to 1.95 Å. At a charge of +1, it has 4 F at 1.66 to 1.74 Å, where Ti had 6 F at 1.84 to 1.95 Å (of which 2 F are now 2.95 to 3.01 Å away), and lies 0.8 Å off the site, and one F atom has moved 1.7 Å off its site, and two F have formed a bond of 1.43 Å.", "At a charge of +1, DD-RSH-CAM leaves a force of 3.1 eV/Å, net of any in the perfect cell, on an atom, so that state might gain up to some tenths of an eV by relaxing. With self-interaction taken out, the study in r²SCAN traps a hole 3.44 eV from the valence-band top, at a charge of 0. Methods can differ by half an eV or more on such a carrier, even on one structure.", "No starting structure put a second hole into the first one's distortion, so a state with two may lie lower than any here, which would deepen its level or add one.", "In the study in r²SCAN, the last hole at a charge of +1 is bound hardly more deeply, if at all, than one that traps itself in the perfect crystal, which gains 2.10 eV with its self-interaction avoided. So it may belong or pass to the host, and that charge may not be stable."]}, "run_times": {"this_property": ["Our DFT code, r²SCAN DFPT permittivity and Born charges with their ground state (14 atoms, 63 k-points, further k-points of its own for the field's response): 8 s on 16 vCPUs (AMD EPYC).", "Our DFT code, RPA@r²SCAN dielectric matrix at one q-point with its ground state (14 atoms, 3 k-points, 757 empty bands, 150 eV screening cutoff): 10 s on 16 vCPUs (Intel Xeon).", "Our DFT code, DD-RSH-CAM single point (14 atoms, 32 k-points): 43 s on 16 vCPUs (AMD EPYC).", "Our DFT code, DD-RSH-CAM's screened stand-in single point with band energies (14 atoms, 32 k-points, bands at 1 k-point): 51 s on 16 vCPUs (Intel Xeon).", "Our DFT code, r²SCAN single point (14 atoms, 63 k-points): 12 s on 4 vCPUs (Intel Xeon).", "Our DFT code, HSE06 single point with band energies (14 atoms, 32 k-points, bands at 1 k-point): 27 s on 16 vCPUs (Intel Xeon).", "Our DFT code, r²SCAN single point with band energies (14 atoms, 128 k-points, bands at 4 k-points): 10 s on 4 vCPUs (Intel Xeon).", "Our DFT code, r²SCAN DFPT Γ-point phonons, permittivity and Born charges with their ground state (14 atoms, 63 k-points, further k-points of its own for the field's response): 40 s on 16 vCPUs (Intel Xeon).", "pydefect, finite-size charge corrections, 19 runs: 2 to 4 s each on 4 vCPUs, summing to 44 s.", "Its runs, timed or not, include those on the perfect crystal, and the semilocal search for the defect's structures."]}}